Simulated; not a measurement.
{"formula": "K2Sc2Bi2Se", "space_group": "I4/mmm", "property": "Bader charges", "method": {"name": "r²SCAN+rVV10, with Bader's analysis of the density", "program": "our DFT code", "known_error": "In our tests on over 100 crystals, our DFT code's and VASP's mean charges of an element differed by 0.01 e in the median, and by about 0.3 e at most, in perchlorates, where our DFT code's match a calculation with all the electrons."}, "notes": ["A Bader charge is not an oxidation state: in a salt it's usually smaller, and in an alloy it also counts how the atoms share the space.", "Our own script averages the atoms' charges, and gives any maximum of the density on a bond between two like atoms of a non-metal or metalloid to those atoms.", "Electrons between the atoms, as in an electride, count as an atom's unless the density has a maximum there.", "The values leave out spin–orbit coupling."], "structure": {"cell": {"a": 5.074, "c": 17.761}, "sites": [["K", "4e", 0, 0, 0.1817], ["Sc", "4c", 0, 0.5, 0], ["Bi", "4e", 0, 0, 0.3898], ["Se", "2a", 0, 0, 0]], "relaxed_in": "r²SCAN+rVV10", "starting_structure": "a calculated one from the Alexandria database"}, "values": {"mean_charges_e": {"K": 0.76, "Sc": 1.57, "Bi": -1.6, "Se": -1.47}, "mean_basin_volumes_Å3": {"K": 25.4, "Sc": 12.8, "Bi": 61.0, "Se": 30.2}}, "ground_state": {"method": "r²SCAN+rVV10", "program": "our DFT code", "energy_above_hull_meV_per_atom": 38, "magnetic_order": "none"}, "notes_on_the_results": {"notes": ["The remaining notes are on the crystal's structure and ground state.", "Spin–orbit coupling takes the ground state's density of states at the Fermi level from 0.18 to 0.11 per eV per atom."]}, "run_times": {"this_property": ["Our DFT code, r²SCAN+rVV10 single point with Bader charges (7 atoms, 392 k-points): 28 s on 4 vCPUs (Intel Xeon)."]}}